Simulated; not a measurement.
{"formula": "La6P3Se2S", "space_group": "C2/m", "property": "orbital make-up of the electronic states", "method": {"name": "r²SCAN+rVV10, with Löwdin's projections of the states", "program": "our DFT code", "known_error": "In our tests on 61 crystals, our DFT code and VASP agreed within 0.05 eV on a centre and 1 point on a share nine times in ten, but another choice of orbitals often changes a share by 10 to 60% of itself, and typically moves a centre by 0.1 eV, or by 0.3 for an early metal's d and 0.7 for a metal's p."}, "notes": ["Our DFT code projects the states on free atoms' orbitals, made orthogonal by Löwdin's method, and our own script averages over energy, so counts and shares are approximate.", "A shell's centre is the mean energy of the middle 80% of its filled states, over all its element's atoms, and its marks are the means around their 10% and 90% points. Its count includes its share of the bonds, so a formally empty shell has one too.", "Energies are from the Fermi level, and states are counted down to −12 eV, or −17 for La 5d, P 3p, Se 4p and S 3p. A shell may have gaps between its marks, so its centre is a mean and needn't be a level. Weight in a distant band can pull a mark far out, and the centre too.", "Densities of states are of both spins, and are converged to about 5%, except beside narrow peaks and in dips. Those at the Fermi level are averaged over about 0.1 eV, so beside a steep edge they take in its tail.", "The rest of the states lies in shells that aren't named, such as most elements' outer s, or in no orbital, as between the atoms. Most metals' empty p shells aren't projected on, so their neighbours' counts and shares take in part of that weight.", "The d shell of La is wide enough to take in part of the neighbours' states, so its weight in the filled states and at the Fermi level can be too high.", "The f shell of La is empty in the free atom, so its count is mixed in from other states, and its weight in the filled states and at the Fermi level depends much on the projection.", "These states are calculated without spin–orbit coupling, which would split Se 4p."], "values": {"filled_shells": {"La 5d": {"electrons_per_atom": 2.0, "centre_eV": null, "lower_mark_eV": null, "upper_mark_eV": -0.4}, "La 4f": {"electrons_per_atom": 0.2, "centre_eV": -2.44, "lower_mark_eV": -5.0, "upper_mark_eV": -0.2}, "P 3p": {"electrons_per_atom": 3.8, "centre_eV": -2.6, "lower_mark_eV": -3.4, "upper_mark_eV": -2.3}, "Se 4p": {"electrons_per_atom": 4.5, "centre_eV": -4.14, "lower_mark_eV": -4.7, "upper_mark_eV": -3.0}, "S 3p": {"electrons_per_atom": 4.6, "centre_eV": -4.32, "lower_mark_eV": -4.8, "upper_mark_eV": -3.3}}, "states_at_the_fermi_level_per_eV_per_atom": 0.4, "mean_states_per_eV_per_atom_in_ranges_from_the_fermi_level": {"−1.5 to 0 eV": 0.17, "−0.3 to 0 eV": 0.34, "0 to 0.3 eV": 0.4, "0 to 1.5 eV": 0.69}, "shares_at_the_fermi_level_percent": {"La 5d": 76, "La 4f": 12, "P 3p": 4, "Se 4p": 3, "S 3p": 1, "the rest": 4}, "states_at_the_fermi_level_per_eV_per_atom_of_its_element": {"La 5d": 0.6, "La 4f": 0.097, "P 3p": 0.064, "Se 4p": 0.064, "S 3p": 0.058}}, "structure": {"cell": {"a": 18.623, "b": 4.251, "c": 8.554, "beta": 103.65}, "sites": [["La", "4i", 0.163, 0, 0.0924], ["La", "4i", 0.1677, 0, 0.5737], ["La", "4i", 0.4964, 0, 0.752], ["P", "2a", 0, 0, 0], ["P", "4i", 0.3328, 0, 0.6658], ["Se", "4i", 0.3336, 0, 0.1666], ["S", "2c", 0, 0, 0.5]], "relaxed_in": "r²SCAN+rVV10", "starting_structure": "a calculated one from the Alexandria database"}, "ground_state": {"method": "r²SCAN+rVV10", "program": "our DFT code", "energy_above_hull_meV_per_atom": 3, "magnetic_order": "none"}, "notes_on_the_results": {"notes": ["Part of La 5d lies far down, among the s bands, which pull its lower mark down to −8.7 eV, and can pull its centre too, which comes out at −3.21 eV, so neither is given as a value.", "Within 1.5 eV of the Fermi level the density of states, per eV and atom and averaged over about 0.1 eV, is highest (1.16) at the upper end of that range. Unaveraged, it is under 0.002, as in a gap or a very light band, from about −1.92 to −1.32 eV."]}, "run_times": {"this_property": ["Our DFT code, r²SCAN+rVV10 single point with density of states (12 atoms, 405 k-points, 2,048-point k-mesh for the density of states): 1.9 min on 16 vCPUs (AMD EPYC)."]}}